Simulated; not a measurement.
{"material": "amorphous W₆₂Ni₁₄Nb₁₃Mo₁₁", "family": "amorphous metals", "design": {"base": "W", "second": "Ni", "second_percent": 14, "third": "Mo", "third_percent": 11, "fourth": "Nb", "fourth_percent": 13}, "nominal_atomic_percent": {"Mo": 11.0, "Nb": 13.0, "Ni": 14.0, "W": 62.0}, "method": "One cell of this glass, which learned potentials quenched from the melt and DFT then relaxed. One cell's values scatter about the glass's. So fast a quench leaves more disorder than a real glass has, and the composition may really crystallise or unmix. VASP then calculated the cells in r²SCAN at one k-point, without spin. A learned potential proposes how the ions follow a strain, and directions in which it slides are pinned. That can leave one cell's modulus a fifth too high. The moduli are Voigt's averages, an upper bound. Neighbours are counted within the mean of their solid-angle shells, and their means are over the atoms. The mean bond length averages each kind of bond's median. The formation energy is from the elements' crystals and molecules, with no correction.", "check_against_measurements": {"summary": "Against measurements on amorphous metals, this method's mean error, and its root-mean-square error in a change, were: density 3% high and 9% (31 cases); Young's modulus 9% low and 17% (58 cases, and 2 with no value). Over amorphous materials of all sorts, they were 1% high and 2% for 50 bond lengths, and 1% high and 13% for 53 coordination numbers. No formation energy or thermal conductivity was compared. Magnetisations were compared almost only for alloys rich in Fe, Co and Ni. The spins start parallel, so a dilute alloy can keep a moment here and really be no ferromagnet, as Co₄₅Y₅₅ did, with 0.12 T.", "properties": {"density": {"bar": "missed, with an error in a change of 9%, against a bar of 5.5% and 80% for predicting no change", "least_change_taken_as_resolved": "10%"}, "Young's modulus": {"bar": "missed, with an error in a change of 17% (20% among films), against a bar of 11% and 81% for predicting no change", "least_change_taken_as_resolved": "22%"}}}, "caution": "Some of these results are doubtful; see the notes after them.", "atoms_in_the_cell": {"Mo": 11, "Nb": 12, "Ni": 14, "W": 61}, "density_g_per_cm3": 15.257, "mean_coordination": 12.755, "mean_bond_length_angstrom": 2.844, "formation_energy_ev_per_atom": 0.289, "failures": ["It gave no elastic constants. The learned potential, which proposes the ions' moves, kept sliding into other minima."], "structure_from_the_learned_potential": {"cubic_cell_side_angstrom": 11.543, "positions_angstrom": {"Mo": [[7.712, 10.554, 6.831], [8.035, 6.907, 1.234], [8.721, 2.349, 7.602], [11.3, 11.268, 2.425], [8.275, 10.059, 9.704], [3.215, 5.483, 5.446], [3.355, 3.508, 7.446], [3.993, 8.253, 10.065], [10.119, 10.844, 4.817], [3.967, 0.664, 4.078], [1.81, 3.073, 4.634]], "Nb": [[6.571, 4.906, 3.138], [4.269, 7.965, 6.868], [3.642, 0.511, 1.025], [1.637, 4.584, 9.834], [5.826, 6.098, 9.186], [11.283, 6.779, 8.644], [2.847, 1.32, 9.902], [6.5, 8.038, 10.839], [7.214, 9.704, 1.239], [10.56, 3.887, 8.717], [8.017, 3.281, 10.296], [0.243, 8.559, 3.861]], "Ni": [[7.674, 6.418, 5.43], [1.48, 5.261, 0.943], [1.111, 2.419, 8.597], [3.689, 10.525, 8.489], [0.598, 2.91, 11.307], [5.942, 9.374, 8.497], [3.583, 5.976, 11.299], [9.619, 8.691, 8.042], [7.237, 2.647, 1.414], [5.185, 6.851, 4.398], [6.479, 8.516, 5.818], [8.874, 3.242, 3.3], [4.756, 1.261, 8.499], [5.998, 0.352, 1.855]], "W": [[2.997, 6.132, 8.354], [8.748, 1.398, 5.267], [7.16, 10.707, 4.198], [10.395, 3.91, 5.318], [8.409, 5.87, 10.186], [9.052, 8.605, 5.378], [1.493, 7.246, 6.201], [11.283, 9.769, 9.685], [4.428, 9.497, 1.161], [3.005, 7.816, 3.91], [0.815, 0.414, 11.529], [10.913, 1.818, 3.783], [4.443, 3.946, 9.858], [8.672, 0.535, 2.531], [1.191, 0.157, 4.81], [9.466, 9.074, 2.573], [4.614, 3.322, 5.096], [11.47, 1.795, 6.608], [7.206, 7.899, 3.501], [7.525, 3.816, 5.473], [10.388, 6.443, 6.173], [0.908, 5.767, 3.966], [1.137, 7.266, 10.736], [2.249, 10.364, 2.646], [1.615, 1.878, 2.228], [6.144, 1.342, 6.219], [7.578, 7.606, 7.864], [11.362, 4.024, 2.379], [5.648, 5.527, 6.524], [5.93, 4.854, 0.452], [9.457, 6.013, 3.644], [5.555, 2.005, 11.081], [3.504, 5.148, 2.659], [9.627, 8.124, 11.002], [3.05, 3.351, 0.44], [7.77, 0.694, 11.447], [2.607, 9.864, 5.812], [3.075, 1.031, 6.623], [0.984, 4.606, 6.867], [2.296, 7.614, 1.46], [6.633, 1.958, 3.711], [8.314, 5.077, 7.651], [10.076, 2.129, 0.918], [7.125, 0.681, 8.864], [5.112, 10.59, 6.413], [9.974, 11.322, 7.571], [10.237, 1.148, 9.801], [1.968, 8.682, 8.455], [6.127, 3.287, 7.977], [0.273, 9.26, 0.904], [11.01, 6.783, 1.62], [4.706, 2.798, 2.26], [4.903, 9.574, 3.808], [1.196, 11.355, 8.2], [8.782, 4.553, 1.239], [10.712, 5.142, 11.142], [2.403, 10.042, 10.882], [0.011, 9.315, 6.67], [5.38, 10.863, 10.517], [5.167, 7.139, 1.715], [9.779, 10.791, 0.273]]}}, "structure_relaxed_by_dft": {"cubic_cell_side_angstrom": 11.564, "positions_angstrom": {"Mo": [[7.768, 10.61, 6.788], [8.095, 6.977, 1.214], [8.776, 2.306, 7.565], [11.559, 11.349, 2.326], [8.277, 10.104, 9.786], [3.217, 5.407, 5.532], [3.211, 3.405, 7.417], [4.003, 8.297, 10.001], [10.215, 10.882, 4.766], [4.194, 0.515, 4.061], [1.816, 3.116, 4.593]], "Nb": [[6.612, 4.898, 3.103], [4.308, 7.949, 6.943], [3.342, 0.509, 1.152], [1.653, 4.56, 9.848], [5.838, 6.136, 9.263], [11.292, 6.856, 8.705], [2.924, 1.337, 9.85], [6.479, 8.076, 10.909], [7.266, 9.734, 1.279], [10.482, 3.977, 8.755], [7.946, 3.35, 10.283], [0.163, 8.481, 3.93]], "Ni": [[7.637, 6.394, 5.475], [1.489, 5.132, 0.999], [0.845, 2.289, 8.895], [3.712, 10.52, 8.469], [0.535, 3.026, 11.334], [5.993, 9.484, 8.52], [3.616, 6.016, 11.316], [9.598, 8.731, 8.085], [7.246, 2.649, 1.392], [5.272, 6.717, 4.488], [6.459, 8.522, 5.792], [8.883, 3.252, 3.279], [4.791, 1.203, 8.415], [5.864, 0.247, 1.777]], "W": [[3.013, 6.136, 8.389], [8.794, 1.397, 5.206], [7.239, 10.681, 4.172], [10.383, 3.912, 5.321], [8.468, 6.003, 10.173], [9.039, 8.616, 5.381], [1.472, 7.253, 6.268], [11.273, 9.822, 9.689], [4.387, 9.551, 1.101], [3.058, 7.716, 4.067], [0.746, 0.546, 11.251], [10.999, 1.831, 3.756], [4.431, 3.943, 9.702], [8.737, 0.568, 2.493], [1.29, 0.126, 4.697], [9.517, 9.143, 2.594], [4.647, 3.281, 5.091], [0.062, 1.848, 6.614], [7.235, 7.881, 3.532], [7.544, 3.768, 5.471], [10.374, 6.478, 6.229], [0.888, 5.753, 4.073], [1.17, 7.268, 10.844], [2.422, 10.032, 2.843], [1.491, 2.232, 2.041], [6.196, 1.317, 6.187], [7.558, 7.643, 7.814], [11.259, 4.1, 2.449], [5.645, 5.433, 6.677], [5.959, 4.934, 0.421], [9.462, 6.062, 3.69], [5.507, 2.028, 11.201], [3.526, 5.153, 2.707], [9.713, 8.203, 11.07], [3.173, 3.419, 0.363], [7.741, 0.693, 11.469], [2.619, 9.838, 5.858], [3.05, 0.962, 6.584], [0.898, 4.641, 6.952], [2.262, 7.448, 1.621], [6.649, 1.903, 3.656], [8.311, 5.069, 7.651], [9.996, 2.213, 0.88], [7.133, 0.69, 8.912], [5.125, 10.61, 6.415], [10.039, 11.367, 7.546], [10.146, 1.207, 9.789], [1.961, 8.701, 8.489], [6.217, 3.239, 8.011], [0.415, 9.281, 0.92], [11.051, 6.821, 1.663], [4.713, 2.787, 2.259], [4.978, 9.531, 3.751], [1.206, 11.365, 8.171], [8.758, 4.599, 1.183], [10.716, 5.23, 11.179], [2.414, 10.124, 10.822], [11.547, 9.335, 6.684], [5.295, 10.954, 10.539], [5.208, 7.15, 1.753], [9.888, 10.878, 0.319]]}}, "notes_on_the_results": {"known_limit": "The mean bond length averages each kind of bond's median length, by their numbers. So it isn't a true mean, and can't show a tail of long bonds. This method's moduli of metallic glasses are probably too high for r²SCAN, because DFT's stresses are taken along the ions' moves that a learned potential proposes. "}, "run_times": ["melt and quench on the learned potential PET-MAD-S 1.6 (with VASP's single points, to correct its pressure), 6 runs (98 to 102 atoms): 4,532 to 10,550 s each on 4 vCPUs (AMD EPYC, Intel Xeon).", "r²SCAN relaxation in VASP, 5 runs (98 to 102 atoms): 1,873 to 3,872 s each on 16 vCPUs (AMD EPYC).", "r²SCAN elastic constants in VASP, 4 runs (98 to 102 atoms): 1,685 to 3,671 s each on 16 vCPUs (AMD EPYC, Intel Xeon).", "r²SCAN elastic constants in VASP, with no result: 459 s on 16 vCPUs (AMD EPYC)."]}